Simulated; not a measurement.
{"formula": "Sr3Pt2Ge2", "space_group": "Immm", "property": "electric field gradients and quadrupole couplings", "method": {"name": "r²SCAN", "program": "dft", "known_error": "These runs use's own PAW data, which differ from the ground state's."}, "notes": ["The gradients are for atoms at rest. Vzz is the tensor's principal value of largest size. A coupling is the size of eQVzz/h, for the isotope's tabulated quadrupole moment Q (Stone, IAEA, INDC(NDS)-0833, 2021). A site's number counts its element's sites in the structure's order.", "Spin–orbit coupling is left out, which can move the gradients at and beside Pt. In our tests it moved some heavy elements' by next to nothing, and Bi's in Bi₂Se₃ by over half.", "We haven't compared a gradient at Pt with measurement, so the known error doesn't cover it."], "caution": "Some of these results are doubtful; see the notes after them.", "values": {"sites": {"Sr1": {"Vzz_1e21_V_per_m2": 2.84, "asymmetry": 0.92, "isotope": "87Sr", "quadrupole_coupling_size_MHz": 20.9, "highest_NQR_line_MHz": 3.24}, "Sr2": {"Vzz_1e21_V_per_m2": 3.53, "asymmetry": 0.78, "isotope": "87Sr", "quadrupole_coupling_size_MHz": 26.0, "highest_NQR_line_MHz": 4.12}, "Pt": {"Vzz_1e21_V_per_m2": -21.3, "asymmetry": 0.61, "Vzz_axis": "along a"}, "Ge": {"Vzz_1e21_V_per_m2": 5.34, "asymmetry": 0.37, "isotope": "73Ge", "quadrupole_coupling_size_MHz": 25.3, "highest_NQR_line_MHz": 4.17}}}, "structure": {"cell": {"a": 4.363, "b": 4.67, "c": 18.225}, "sites": [["Sr", "2a", 0, 0, 0], ["Sr", "4j", 0.5, 0, 0.1878], ["Pt", "4j", 0.5, 0, 0.3676], ["Ge", "4i", 0, 0, 0.4305]], "relaxed_in": "r²SCAN", "starting_structure": "a calculated one from the Alexandria database"}, "ground_state": {"method": "r²SCAN", "program": "dft", "energy_above_hull_meV_per_atom": 86, "magnetic_order": "none"}, "notes_on_the_results": {"notes": ["By Löwdin's projections in the DFT code, Pt's d orbitals hold 9.12 electrons, and dxy + dx²−y² − (dxz + dyz)/2 − dz² is +0.16, with z along the axis of Vzz. These counts move charge from anions to cations, so they compare only between sites with like neighbours, and to about 0.03 electron. A positive imbalance makes Vzz more positive, but uneven p orbitals, which aren't counted, often outweigh it.", "The gradient at Pt is what is left of large parts that cancel.", "At Sr1, Sr2 and Ge, a coarser mesh of k-points may change the gradient by up to a quarter, or by 0.04 × 10²¹ V/m² where it is small.", "Where the asymmetry is near 1, Vzz's sign and axis say little."]}, "run_times": {"this_property": ["r²SCAN single point with electric field gradients (7 atoms, 2,352 k-points): 79 s on 4 vCPUs (Intel Xeon).", "r²SCAN single point with electric field gradients on a coarser k-mesh as a check (7 atoms, 1,125 k-points): 3.2 min on 4 vCPUs (Intel Xeon).", "r²SCAN single point (7 atoms, 512 k-points): 30 s on 4 vCPUs (AMD EPYC).", "Together these used 20 vCPU-minutes."]}}